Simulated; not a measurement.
{"formula": "C22H26O4", "space_group": "P-1", "property": "band gap", "method": {"name": "HSE06, without phonons or spin–orbit coupling, but for the values that name the coupling", "program": "dft", "known_error": ""}, "notes": ["Coordinates of k are in the reciprocal axes of the conventional cell."], "structure": {"cell": {"a": 5.36, "b": 8.087, "c": 11.856, "alpha": 71.17, "beta": 89.95, "gamma": 72.01}, "sites": [["C", "2i", 0.0135, 0.3966, 0.2154], ["C", "2i", 0.0863, 0.7261, 0.6944], ["C", "2i", 0.1502, 0.5024, 0.2332], ["C", "2i", 0.206, 0.1548, 0.6484], ["C", "2i", 0.2223, 0.8238, 0.7241], ["C", "2i", 0.2381, 0.6191, 0.1309], ["C", "2i", 0.3237, 0.044, 0.0798], ["C", "2i", 0.3249, 0.9611, 0.6396], ["C", "2i", 0.352, 0.2846, 0.581], ["C", "2i", 0.4048, 0.1819, 1.0012], ["C", "2i", 0.4187, 0.8647, 0.0782], ["H", "2i", 0.0253, 0.5967, 0.8762], ["H", "2i", -0.0034, 0.21, 0.6137], ["H", "2i", 0.0483, 0.7409, 0.6007], ["H", "2i", 0.185, 0.0747, 0.1426], ["H", "2i", 0.1933, 0.5088, 0.3206], ["H", "2i", 0.2125, 0.1443, 0.7428], ["H", "2i", 0.2582, 0.8031, 0.819], ["H", "2i", 0.2597, 0.4247, 0.5825], ["H", "2i", 0.2903, 0.9662, 0.5473], ["H", "2i", 0.3318, 0.3221, 1.0018], ["H", "2i", 0.3585, 0.2911, 0.4876], ["H", "2i", 0.4447, 0.7637, 0.3777], ["H", "2i", 0.4604, 0.0827, 0.3381], ["O", "2i", 0.2233, 0.621, 0.0284], ["O", "2i", 0.339, 0.734, 0.1649]], "relaxed_in": "r²SCAN+rVV10", "starting_structure": "a measured one from the Crystallography Open Database"}, "values": {"band_gap_eV": 3.6, "gap_type": "direct", "valence_top_at": "zone-boundary point k = (0.5, 0.5, 0.5)", "conduction_bottom_at": "zone-boundary point k = (0.5, 0.5, 0.5)", "least_direct_gap_eV": 3.6, "band_gap_with_spin_orbit_eV": 3.6}, "ground_state": {"method": "r²SCAN+rVV10", "program": "dft", "energy_above_hull_meV_per_atom": 177, "band_gap_eV": 2.84, "magnetic_order": "none"}, "notes_on_the_results": {"notes": ["Spin–orbit coupling doesn't change the gap in r²SCAN on this structure, and so is taken not to change HSE06's.", "The remaining notes are on the crystal's structure and ground state.", "Its volume ends 7% smaller than in the measured structure from which it began. The calculation leaves out thermal and zero-point expansion."]}, "run_times": {"this_property": ["HSE06 single point with band energies (52 atoms, 24 k-points, bands at 4 k-points): 29 s on 32 vCPUs (AMD EPYC).", "r²SCAN single point, 2 runs (52 atoms): 7 s (24 k-points) and 25 s (105 k-points) on 16 vCPUs.", "r²SCAN single point with band energies, 2 runs (52 atoms, 24 k-points): 13 s (bands at 38 k-points) and 23 s (bands at 111 k-points) on 16 vCPUs (AMD EPYC).", "r²SCAN+SOC single point with band energies (52 atoms, 24 k-points, with a search for the band edges over many further k-points): 26 s on 16 vCPUs (AMD EPYC).", "Together these used 41 vCPU-minutes.", "Of these, the runs added for a study of the band edges with spin–orbit coupling (methods run: r²SCAN, r²SCAN+SOC) used 25 vCPU-minutes.", "A calculation may also rest on runs that weren't added for it."]}}